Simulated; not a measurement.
{"material": "amorphous SiO₂/largely crystalline HfO₂ with an oxide layer of Al, at 3.6×10¹⁴ cations/cm²", "family": "thinner and thicker dipole layers between amorphous silica and largely crystalline hafnia", "design": {"dopant": "Al", "codopant": null, "share": 50, "cations": 4}, "added_cations_1e14_per_cm2": {"Al": 3.63}, "method": "Learned potentials made this structure. NEP89 quenched the two films, and PET-MAD relaxed them, and then, with every mass set to 25 u, melted the middle of the stack at 5000 K, held it at 3200 K for 4.5 ps, cooled it to 1400 K in 9 ps and then to 100 K, and relaxed it. r²SCAN at 500 eV (PAW, Γ point, dipole correction) then relaxed it for up to 12 steps, towards 0.12 eV/Å. Atoms tagged 0 stayed where the potentials put them, and those tagged 2 moved as one body. The undoped stacks' and crystalline oxides' values were calculated beforehand in the DFT code, with the same PAW files. A threshold shift is the vacuum step of a blank, which is the same stack with a layer of HfO₂, less this stack's. The blank's layer has as many cations as this one. What HSE06 adds to the blank is taken from a blank with eight. No cell was tested for whether bonds still join the silica to the hafnia.", "check_against_measurements": "At this dose the method failed its check. With La, Al and Y, mean shifts from the blank were 0.165 V off, where predicting no shift gives 0.166, though the three came out in the measured order. From the stack with no layer, which wasn't the check's zero, they were 0.05 V off. The measured values were interpolated or scaled from other doses, and the other elements and quantities are unchecked at this one. Measured with Al alone, in other stacks: +40 mV for each 10¹⁴/cm² (Suarez-Segovia et al., IEEE Electron Device Letters), and +0.12 V for 0.56 nm of its oxide (Zheng et al., IEEE Transactions on Electron Devices, 2022).", "limits": "There is no silicon channel, gate metal or fixed charge, and the layer was put at the interface by hand. The potentials have no explicit long-range electrostatics. PET-MAD's energies favour large dipoles more than r²SCAN's do, so it probably exaggerates differences between layers. The slab's free faces can set its gap. The melt's height is fixed by an assumed volume for each oxide, which the added thickness mostly repeats.", "note": "This is one small glass. Its step scatters from glass to glass by 0.6 to 1.2 V, depending on the layer, so only the mean of many is a prediction. A state's shares are as the DFT code divides it among the atoms, and another division would give other shares.", "zero_of_the_shifts": "The blank only adds HfO₂ to HfO₂, which should shift nothing, yet its vacuum step lies 0.21 ± 0.05 V from that of the stack with no layer, for an unknown cause. So the zero of these shifts is unsure by about that much, and those from the blank were mostly more negative than the measured ones.", "threshold_shift_of_all_cells_V": {"mean": 0.254, "standard_error": 0.081, "cells": 128, "mean_from_the_stack_with_no_layer": 0.468}, "r2SCAN": {"vacuum_step_hafnia_less_silica_eV": -1.153, "slab_gap_eV": 4.257, "highest_filled_state_shares": {"O": 0.95, "Si": 0.0, "Hf": 0.05, "Al": 0.0}, "lowest_empty_state_shares": {"O": 0.45, "Si": 0.02, "Hf": 0.52, "Al": 0.01}, "threshold_shift_V": -0.69, "largest_force_left_eV_per_angstrom": 0.717, "dopants": {"Al": {"effective_coordination_number": 3.89, "oxygen_bond_angstrom": 1.774, "share_of_its_oxygens_on_Si": 0.27, "share_of_its_oxygens_on_Hf": 0.67}}, "Si_O_Si_bridges": 43, "oxygens_on_one_Si": 10, "O_O_bonds": 0}, "structure_from_the_learned_potentials": {"cell_angstrom": [10.5, 10.5, 27.0], "elements": "O Si O Si O O O Si Si Si Si O O O O O O O Si O O O O O O O O Si Si O O O Si Si Si Si O O O O O Si O Si Si O O Si O O O Si Si Si O O Si O O O O O O O O O O Si Si O O Si O O O Hf Hf O O O O Hf Hf O O Hf O O O Hf Hf O Hf O O O O O O Hf Hf Hf O Hf Hf O O O O O O O O O Hf Hf Hf O O O O Hf Hf O O O Hf O O Hf O Hf Hf O Hf O O O O Hf O O O O O O Al Al O O Al O Al O", "tags": "0001110010001000011100110010001011000011000011100001111111001111101111101221112211222212211111211122221112111111111222212222221111212121221222221111111111", "positions_angstrom": [[5.39, 8.342, 5.65], [2.246, 3.444, 5.734], [2.34, 6.485, 7.718], [2.485, 8.741, 11.35], [7.453, 7.434, 8.821], [5.723, 2.386, 10.355], [1.194, 2.421, 5.017], [0.856, 8.887, 6.233], [7.584, 5.88, 9.396], [4.861, 2.137, 6.349], [2.404, 6.354, 6.089], [0.125, 1.775, 7.342], [8.297, 9.456, 10.374], [1.341, 10.381, 5.795], [5.27, 7.155, 7.966], [6.27, 3.005, 6.361], [5.158, 4.375, 8.209], [3.602, 3.553, 10.175], [1.14, 0.897, 10.517], [5.339, 6.689, 12.931], [3.773, 2.955, 5.442], [7.704, 4.504, 8.245], [7.067, 8.299, 12.294], [5.234, 4.098, 12.605], [3.962, 6.274, 5.72], [1.108, 8.76, 7.83], [2.546, 8.015, 9.896], [6.443, 4.4, 7.214], [5.823, 9.786, 6.264], [7.312, 9.922, 5.675], [8.163, 1.49, 9.736], [1.628, 7.661, 5.494], [5.797, 5.206, 13.552], [8.195, 3.656, 13.264], [0.986, 2.712, 8.322], [5.941, 8.342, 8.822], [6.418, 5.698, 6.221], [5.719, 9.681, 7.893], [2.336, 10.391, 11.091], [10.393, 6.609, 13.538], [4.353, 1.982, 7.9], [0.433, 1.247, 5.838], [5.031, 0.62, 5.79], [8.786, 10.09, 6.228], [7.969, 9.617, 11.975], [6.469, 6.002, 10.652], [3.761, 8.525, 12.286], [1.553, 7.498, 8.732], [9.752, 8.802, 5.965], [9.444, 0.815, 5.376], [1.853, 4.984, 5.399], [0.496, 5.179, 12.945], [10.436, 5.206, 9.941], [6.028, 7.339, 11.503], [10.464, 0.086, 9.808], [0.818, 1.707, 11.849], [7.183, 1.82, 10.974], [7.854, 3.002, 11.851], [0.121, 3.906, 8.969], [8.699, 10.322, 7.843], [5.431, 8.366, 10.34], [7.484, 5.203, 13.385], [7.759, 2.991, 14.623], [0.339, 6.619, 9.277], [1.777, 1.809, 9.37], [2.088, 3.343, 7.333], [0.715, 5.064, 11.357], [8.918, 0.083, 9.395], [4.646, 3.085, 9.076], [8.88, 5.466, 10.262], [7.069, 0.518, 11.954], [5.295, 6.881, 6.364], [4.517, 10.217, 14.48], [7.512, 0.549, 21.979], [7.184, 9.299, 20.166], [4.589, 6.075, 17.61], [7.064, 0.751, 16.905], [0.586, 7.427, 18.296], [9.952, 0.554, 21.928], [4.655, 9.306, 19.97], [2.83, 5.392, 16.708], [1.892, 3.858, 15.623], [0.821, 4.049, 20.455], [2.261, 4.048, 21.981], [4.702, 7.554, 21.928], [8.657, 5.8, 21.555], [6.397, 9.438, 16.502], [7.512, 4.049, 21.983], [1.934, 2.299, 20.167], [10.009, 2.175, 17.736], [8.925, 6.02, 14.843], [1.741, 4.654, 13.798], [6.69, 3.713, 16.323], [5.713, 1.904, 15.988], [2.262, 0.548, 21.981], [8.007, 2.563, 17.439], [8.99, 0.247, 16.943], [9.208, 9.61, 12.993], [7.184, 2.301, 20.168], [3.406, 5.799, 21.556], [3.407, 9.298, 21.555], [6.071, 4.051, 20.456], [0.163, 4.099, 18.326], [9.653, 5.859, 17.921], [0.417, 8.906, 13.833], [1.934, 9.299, 20.166], [1.151, 8.302, 12.095], [8.577, 7.74, 17.668], [7.861, 7.527, 15.121], [0.172, 5.902, 16.132], [5.989, 7.486, 18.282], [1.524, 10.46, 13.949], [3.62, 0.052, 16.931], [0.373, 2.729, 16.084], [10.025, 9.271, 17.763], [0.82, 0.55, 20.455], [8.658, 2.3, 21.556], [9.952, 4.055, 21.925], [9.906, 2.306, 19.971], [5.96, 0.428, 18.44], [7.512, 7.549, 21.98], [0.822, 7.55, 20.453], [8.657, 9.299, 21.555], [2.261, 7.548, 21.979], [9.906, 9.309, 19.969], [9.905, 5.808, 19.969], [4.702, 9.301, 17.846], [5.145, 7.34, 15.98], [5.72, 4.444, 17.937], [1.789, 7.244, 16.545], [1.934, 5.798, 20.166], [4.311, 8.355, 14.232], [6.071, 7.55, 20.455], [2.486, 7.848, 14.769], [6.071, 0.549, 20.454], [9.725, 4.206, 13.415], [7.184, 5.799, 20.169], [9.953, 7.554, 21.926], [3.272, 7.741, 17.855], [3.407, 2.298, 21.557], [4.656, 2.305, 19.972], [4.702, 4.053, 21.928], [4.702, 0.551, 21.927], [4.655, 5.808, 19.971], [8.201, 5.187, 16.6], [0.565, 0.511, 18.345], [2.162, 1.034, 12.79], [4.318, 3.013, 11.679], [3.623, 1.849, 12.653], [0.35, 8.696, 15.992], [7.002, 7.798, 16.671], [3.134, 2.468, 15.382], [4.128, 1.058, 15.575], [5.559, 4.931, 15.11]]}, "structure_after_r2SCAN": {"cell_angstrom": [10.5, 10.5, 27.0], "elements": "O Si O Si O O O Si Si Si Si O O O O O O O Si O O O O O O O O Si Si O O O Si Si Si Si O O O O O Si O Si Si O O Si O O O Si Si Si O O Si O O O O O O O O O O Si Si O O Si O O O Hf Hf O O O O Hf Hf O O Hf O O O Hf Hf O Hf O O O O O O Hf Hf Hf O Hf Hf O O O O O O O O O Hf Hf Hf O O O O Hf Hf O O O Hf O O Hf O Hf Hf O Hf O O O O Hf O O O O O O Al Al O O Al O Al O", "tags": "0001110010001000011100110010001011000011000011100001111111001111101111101221112211222212211111211122221112111111111222212222221111212121221222221111111111", "positions_angstrom": [[5.39, 8.342, 5.65], [2.246, 3.444, 5.734], [2.34, 6.485, 7.718], [2.3, 8.779, 11.331], [7.441, 7.438, 8.826], [5.518, 2.328, 10.318], [1.194, 2.421, 5.017], [0.856, 8.887, 6.233], [7.548, 5.877, 9.383], [4.861, 2.137, 6.349], [2.404, 6.354, 6.089], [0.125, 1.775, 7.342], [8.17, 9.463, 10.309], [1.341, 10.381, 5.795], [5.27, 7.155, 7.966], [6.27, 3.005, 6.361], [5.158, 4.375, 8.209], [3.441, 3.572, 10.057], [1.086, 0.973, 10.614], [5.123, 6.68, 12.819], [3.773, 2.955, 5.442], [7.704, 4.504, 8.245], [6.992, 8.203, 12.224], [5.005, 4.132, 12.287], [3.962, 6.274, 5.72], [1.108, 8.76, 7.83], [2.501, 7.977, 9.925], [6.443, 4.4, 7.214], [5.823, 9.786, 6.264], [7.312, 9.922, 5.675], [7.917, 1.483, 9.676], [1.628, 7.661, 5.494], [5.454, 5.149, 13.369], [7.883, 3.584, 13.275], [0.986, 2.712, 8.322], [5.941, 8.342, 8.822], [6.418, 5.698, 6.221], [5.719, 9.681, 7.893], [2.181, 10.358, 10.998], [9.949, 6.63, 13.448], [4.353, 1.982, 7.9], [0.433, 1.247, 5.838], [5.031, 0.62, 5.79], [8.786, 10.09, 6.228], [7.791, 9.582, 11.897], [6.397, 5.976, 10.599], [3.548, 8.516, 12.302], [1.553, 7.498, 8.732], [9.752, 8.802, 5.965], [9.444, 0.815, 5.376], [1.853, 4.984, 5.399], [0.117, 5.207, 12.937], [10.393, 5.206, 9.928], [5.906, 7.295, 11.444], [10.277, 0.296, 9.971], [0.782, 1.876, 11.903], [6.96, 1.764, 10.938], [7.612, 2.929, 11.847], [0.121, 3.906, 8.969], [8.699, 10.322, 7.843], [5.343, 8.357, 10.313], [7.148, 5.135, 13.366], [7.354, 2.912, 14.596], [0.331, 6.6, 9.257], [1.722, 1.8, 9.392], [2.088, 3.343, 7.333], [0.561, 5.05, 11.403], [8.807, 0.142, 9.398], [4.563, 3.109, 9.041], [8.837, 5.477, 10.251], [6.837, 0.44, 11.881], [5.295, 6.881, 6.364], [3.987, 10.118, 14.582], [6.845, 0.562, 21.905], [6.517, 9.312, 20.091], [4.002, 6.066, 17.609], [6.457, 0.723, 16.787], [-0.018, 7.417, 18.212], [9.286, 0.566, 21.854], [3.988, 9.318, 19.895], [2.256, 5.31, 16.723], [1.355, 3.802, 15.617], [0.155, 4.061, 20.38], [1.594, 4.06, 21.907], [4.035, 7.566, 21.853], [7.991, 5.812, 21.48], [5.715, 9.396, 16.462], [6.845, 4.061, 21.909], [1.268, 2.312, 20.092], [9.376, 2.17, 17.669], [8.427, 6.153, 14.742], [1.311, 4.745, 13.911], [6.149, 3.72, 16.191], [5.096, 1.925, 15.895], [1.595, 0.561, 21.906], [7.397, 2.523, 17.352], [8.37, 0.194, 16.812], [8.995, 9.646, 12.943], [6.517, 2.313, 20.093], [2.74, 5.811, 21.481], [2.74, 9.31, 21.48], [5.405, 4.063, 20.382], [-0.469, 4.092, 18.257], [9.044, 5.854, 17.832], [0.186, 8.918, 13.749], [1.267, 9.312, 20.092], [0.955, 8.28, 12.045], [7.966, 7.716, 17.589], [7.286, 7.593, 15.053], [-0.392, 5.887, 16.071], [5.339, 7.529, 18.252], [1.234, 10.477, 13.868], [2.997, 0.243, 16.992], [-0.176, 2.699, 16.039], [9.424, 9.258, 17.658], [0.154, 0.562, 20.381], [7.991, 2.312, 21.482], [9.286, 4.067, 21.85], [9.24, 2.319, 19.896], [5.392, 0.459, 18.36], [6.846, 7.562, 21.906], [0.155, 7.562, 20.378], [7.99, 9.312, 21.481], [1.595, 7.56, 21.904], [9.239, 9.321, 19.895], [9.238, 5.82, 19.895], [4.056, 9.388, 17.807], [4.704, 7.101, 15.92], [5.155, 4.448, 17.813], [1.215, 7.208, 16.457], [1.267, 5.81, 20.092], [3.911, 8.269, 14.22], [5.404, 7.562, 20.38], [2.048, 7.812, 14.728], [5.404, 0.561, 20.38], [9.4, 4.166, 13.39], [6.518, 5.811, 20.094], [9.286, 7.567, 21.851], [2.694, 7.791, 17.691], [2.74, 2.311, 21.482], [3.99, 2.317, 19.898], [4.035, 4.066, 21.853], [4.036, 0.563, 21.852], [3.988, 5.82, 19.897], [7.631, 5.208, 16.444], [-0.088, 0.502, 18.267], [1.929, 1.415, 13.158], [4.105, 2.919, 11.537], [3.487, 1.805, 12.606], [-0.151, 8.69, 15.911], [6.381, 7.763, 16.611], [2.438, 2.302, 14.959], [3.552, 1.036, 15.534], [5.038, 4.764, 14.856]]}, "run_times": ["melt and quench of 2 cells with the learned potential PET-MAD, 64 runs (154 atoms): 1,910 to 7,190 s each on 4 vCPUs (AMD EPYC, Intel Xeon).", "r²SCAN relaxation, 128 runs (154 atoms): 103 to 840 s each on 16 vCPUs (AMD EPYC, Intel Xeon).", "HSE06 single point, 4 runs (154 atoms): 361 to 595 s each on 16 vCPUs (AMD EPYC)."]}